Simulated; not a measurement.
{"formula": "BaPdZn", "space_group": "P-6m2", "property": "plasma frequency and Fermi velocity", "method": {"name": "r²SCAN", "program": "The DFT code and BoltzTraP2 26.3.1", "known_error": "In our tests on 28 metals, its plasma frequencies missed the measured ones by 13% in the median and were mostly too high, most of all in the magnets Fe and FeSn, at 1.7 and 2.6 times the measured."}, "notes": ["BoltzTraP2 interpolated the bands from 528 irreducible k-points. The sums over the Fermi surface are at 300 K, without spin–orbit coupling. The plasma frequency is Drude's, unscreened. All electrons are taken to have one mean free path λ, which isn't calculated. Correlations that make electrons heavier are left out."], "caution": "The crystal's structure or ground state is in some doubt; see the notes after the results.", "structure": {"cell": {"a": 4.46, "c": 4.635}, "sites": [["Ba", "1a", 0, 0, 0], ["Pd", "1d", "1/3", "2/3", 0.5], ["Zn", "1f", "2/3", "1/3", 0.5]], "relaxed_in": "r²SCAN", "starting_structure": "a calculated one from the Alexandria database"}, "values": {"plasma_frequency_eV": 3.95, "rms_fermi_velocity_1e5_m_per_s": 6.37, "resistivity_times_mean_free_path_1e-16_ohm_m2": 21.2, "lowest_plasma_frequency_eV": 3.29, "highest_plasma_frequency_eV": 4.25, "resistivity_times_mean_free_path_along_best_axis_1e-16_ohm_m2": 19.0, "resistivity_times_mean_free_path_along_worst_axis_1e-16_ohm_m2": 27.3}, "ground_state": {"method": "r²SCAN", "program": "dft", "energy_above_hull_meV_per_atom": 7, "magnetic_order": "none"}, "notes_on_the_results": {"notes": ["The plasma frequency is 4.25 eV in the ab plane and 3.29 along c, with a root mean square of 3.95. On their own k-mesh, these sums have 0.39 states per eV and atom at the Fermi level.", "The resistivity times λ is 19.0 × 10⁻¹⁶ Ω m² in the ab plane and 27.3 along c, with a harmonic mean of 21.2.", "The remaining notes are on the crystal's structure and ground state.", "The crystal lies 7 meV per atom above another structure of this formula, one from OQMD in space group P6_3/mmc."]}, "run_times": {"this_property": ["r²SCAN single point with band energies, 5 runs (3 atoms, 9×9×9 k-mesh): from 12 s (bands at 96 k-points) to 18 s (bands at 320 k-points) on 4 vCPUs (AMD EPYC), summing to 72 s.", "BoltzTraP2, band interpolation and Boltzmann transport, 3 runs (3 atoms, 3 bands): from 7 s (96 irreducible k-points) to 9 s (528 irreducible k-points) on 4 vCPUs (AMD EPYC), summing to 24 s.", "Together these used 6.4 vCPU-minutes."]}}